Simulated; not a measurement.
{"step": "CH3CH2CH3* → CH3CH2CH2* + H*", "face": "RhAl(110)", "about": "Part of a network of reactions for the thermal atomic layer deposition of RhAl on itself. The slab was cut from the crystal at rev-vdW-DF2's lattice (a = 2.990 Å), and is 6.4 Å thick, with its lowest 50% of atoms held and Al and Rh outermost. In rev-vdW-DF2 it had the lowest surface energy of 8 endings of 5 low-index faces that aren't polar, each in its smallest cell, at chemical potentials midway between those of the film's equilibria with its two neighbouring solids. In rev-vdW-DF2's tests of this slab with Cl, CO and an adatom, a finer k-mesh than the energies' moved an energy of adsorption by up to 0.04 eV (2.3%), a wider cell (where the site was the same) by 0.009 eV (0.5%), and more held layers by 0.06 eV (3.7%), where the percentages are of those energies' mean size.", "method": "Plane-wave PAW DFT in our DFT code. rev-vdW-DF2 made the structures and vibrations, from starts that learned potentials proposed, and r²SCAN+rVV10, optB88-vdW and RPBE are single points on those structures. optB88-vdW is close kin to rev-vdW-DF2, so their agreement shows little, and RPBE has no dispersion, so it binds large fragments too weakly. A star marks what is adsorbed. Each fragment is alone in its cell on a clean face, where a film that grows is crowded and rough. Energies are electronic, with no zero-point energy unless they say so. The slab is Al32Rh32, with its lowest 32 atoms held, in a cell of 1.01 nm² by 25 Å, with a dipole correction. Its k-mesh is 2×2 shifted for structures and 3×3 for energies, which are extrapolated from a Gaussian smearing of 0.2 eV. Each energy had a search for lower electronic states. rev-vdW-DF2's also tested for a magnet, and the other methods have spin only where it found one. Wavenumbers are with the slab held still, so by the reduced mass the stretch of a bond to one of its atoms is too low, by up to about half where that atom is much the lighter. Reactants and products are each at their lowest found, and apart, from runs that aren't among those timed here. Free molecules and solids were relaxed in rev-vdW-DF2 too, in cells and meshes of their own, and each method has one cutoff for them and the slab. Atoms count as bonded within 1.22 times the sum of their covalent radii plus 0.1 Å, and hollows of different stacking aren't told apart.", "search": "The learned potential PET-MAD began 18 scans and 40 guesses with the bonds half made, and refined the lowest, which it also tried at 24 other places. Another learned potential climbed from 32 copies of the lowest tops. DFT tried 3 of the lowest paths, and a lower one may exist. Moves between sites and conformers are taken to be faster than the step. One calculator jumped between all these structures, which is the likely cause of any warning on its trajectory's energy.", "known_errors": ["Against 15 barriers of small molecules on Ru, Rh, Ir and NiAl, derived from measurements (three are those of functionals that match molecular beams, one of them RPBE), the mean absolute error was 0.41 eV (46% of the mean size) in rev-vdW-DF2, 0.50 (55%) in r²SCAN+rVV10, 0.35 (39%) in optB88-vdW and 0.16 (18%) in RPBE. On average rev-vdW-DF2 put the 7 from the gas 0.56 eV (77%) too low, the 5 splittings on the surface 0.29 eV (31%) too low and the 3 recombinations 0.28 eV (22%) too high. In rev-vdW-DF2, 29 differences between them of over 0.2 eV (0.87 on average) were 58% off, and 86% had the right sign. So rev-vdW-DF2 missed our pass mark (0.2 eV and 25%, with differences under 50% off and 85% right in sign). RPBE met it. Trends between faces are barely tested. No measured case had a halogen, a precursor or a large ligand, or was on Mo or a silicide.", "A random 162 steps were searched again on PET-MAD alone, about three times as hard and from another seed. In rev-vdW-DF2 its top was over 0.1 eV lower (about 14% of a typical barrier) in 24, and that much higher in 11. Only 10 of the lower ones were converged saddles that lead to the products, and those were at most 0.5 eV lower.", "As a test of the program alone, VASP made r²SCAN+rVV10 single points on the same structures for 1099 steps of smaller fragments without spin. Its barriers differed from our DFT code's by a mean 0.004 eV (0.6% of their mean size), and by at most 0.03."], "outcome": "The top is a saddle that was converged on DFT's forces, with a negative curvature along its mode. DFT relaxations from its two sides gave the structures before and after it. Those could stop at 0.05 eV/Å, so either may be a shelf and no true minimum.", "top_above_the_reactants_eV": {"rev-vdW-DF2": 0.83, "r²SCAN+rVV10": 0.82, "optB88-vdW": 0.94, "RPBE": 1.07, "range": "0.25 eV, 27% of their mean size (0.12 eV without RPBE)"}, "top_above_the_free_molecule_eV": {"rev-vdW-DF2": 0.45, "r²SCAN+rVV10": 0.36, "optB88-vdW": 0.51, "RPBE": 1.26, "range": "0.90 eV, 140% of their mean size (0.15 eV without RPBE)", "signs": "agree"}, "reaction_energy_eV": {"rev-vdW-DF2": 0.28, "r²SCAN+rVV10": 0.24, "optB88-vdW": 0.39, "RPBE": 0.62, "range": "0.38 eV, 99% of their mean size (0.15 eV without RPBE)", "signs": "agree"}, "rates": {"about": "By transition-state theory, at kT/h over the highest in free energy of the top and the two sides, with no tunnelling, diffusion or count of equivalent paths. Where two fragments meet, a constant is per site, and is to be multiplied by both coverages. The adsorbate's atoms vibrate harmonically on a rigid slab, with imaginary modes and those under 50 cm⁻¹ raised to that, which understates the entropy of what is loosely bound.", "°C": [200, 300, 400], "forward": {"rev-vdW-DF2_zero_point_change_to_the_top_eV": -0.14, "rev-vdW-DF2_prefactor_over_the_top_at_300_°C_per_s": "9.1e+11", "log10_rate_constant_per_s": {"rev-vdW-DF2": [4.6, 5.9, 6.8], "r²SCAN+rVV10": [4.7, 6.0, 6.9], "optB88-vdW": [3.3, 4.9, 6.0], "RPBE": [2.0, 3.8, 5.0], "range": [2.7, 2.2, 1.9], "range_without_RPBE": [1.4, 1.1, 0.9]}}, "backward": {"rev-vdW-DF2_zero_point_change_to_the_top_eV": 0.01, "rev-vdW-DF2_prefactor_over_the_top_at_300_°C_per_s": "1.7e+13", "log10_rate_constant_per_s": {"rev-vdW-DF2": [7.2, 8.3, 9.1], "r²SCAN+rVV10": [6.9, 8.0, 8.8], "optB88-vdW": [7.1, 8.2, 9.0], "RPBE": [8.3, 9.2, 9.8], "range": [1.4, 1.2, 1.0], "range_without_RPBE": [0.3, 0.3, 0.3]}}, "from_the_gas": {"about": "Of an ideal gas that is trapped at every collision, and then either leaves or takes this step, on 15 sites a nm².", "collisions_per_site_and_s_at_10_Pa": [12000.0, 11000.0, 10000.0], "log10_chance_per_collision": {"rev-vdW-DF2": [-7.0, -6.2, -5.7], "r²SCAN+rVV10": [-6.1, -5.5, -5.0], "optB88-vdW": [-7.6, -6.8, -6.1], "RPBE": [-15.6, -13.3, -11.7], "range": [9.5, 7.8, 6.7], "range_without_RPBE": [1.5, 1.3, 1.1]}}}, "in_rev-vdW-DF2": {"apart": {"CH3CH2CH3*": "no bond to the slab", "CH3CH2CH2*": "C to 1 Rh", "H*": "H to 1 Al and 2 Rh"}, "along_the_path": {"before": {"eV_against_the_top_on_the_structures_mesh": -0.84, "parting_C1–H2_Å": 1.12, "bonded": "no bond to the slab"}, "top": {"eV_against_the_top_on_the_structures_mesh": 0.0, "parting_C1–H2_Å": 1.67, "bonded": "C to 1 Rh; H to 1 Rh"}, "after": {"eV_against_the_top_on_the_structures_mesh": -0.31, "parting_C1–H2_Å": 2.54, "bonded": "C to 1 Rh; H to 1 Al and 2 Rh"}}, "at_the_top": {"bonds_to_the_slab_Å": {"C1–Rh(s)": [2.33], "H2–Rh(s)": [1.67]}, "own_bonds_Å": {"C1–C5": 1.52, "C5–C8": 1.52}, "bader_charge_e": -0.13, "bader_charges_e": {"C1": -0.14, "C5": 0.06, "C8": 0.01}, "work_function_eV": {"clean": 5.05, "with_it": 4.5}, "d_band_centre_of_the_bonded_atoms_when_clean_eV": -1.61, "largest_move_of_a_slab_atom_Å": 0.19, "wavenumbers_cm-1": "891i 44 67 95 120 182 253 333 364 469 704 764 864 954 991 1048 1102 1165 1234 1309 1357 1408 1410 1426 1436 1689 2821 2887 2908 2965 2971 3010 3032", "structure_Å": "C1 0.00 0.00 2.32; H2 -0.77 -0.86 1.12; H3 -0.93 0.49 2.65; H4 0.81 0.74 2.37; C5 0.31 -1.24 3.15; H6 0.66 -0.88 4.14; H7 1.17 -1.78 2.72; C8 -0.86 -2.18 3.37; H9 -1.71 -1.66 3.84; H10 -1.23 -2.59 2.40; H11 -0.59 -3.04 3.99; Rh(s) 0.11 0.00 -0.01"}}, "notes": ["In RPBE the reactant lies above the free molecule at this structure, so that method's rates here mean little.", "No barrier was sought between the gas and its adsorbed state."], "run_times": ["a search for a fragment's poses with the learned potential PET-MAD (75 atoms): 286 s on 16 vCPUs (AMD EPYC).", "a search for a step's saddles with the learned potential PET-MAD (75 atoms): 803 s on 16 vCPUs (AMD EPYC).", "rev-vdW-DF2 search for a saddle and its ends in our DFT code, with the learned potential PET-MAD choosing the steps (75 atoms): 527 s on 16 vCPUs (AMD EPYC).", "rev-vdW-DF2 relaxation of a slab in our DFT code (64 atoms): 21 s on 16 vCPUs (AMD EPYC).", "rev-vdW-DF2 single point on a slab in our DFT code, with a search for lower electronic states, 3 runs (64 to 75 atoms): 12 to 179 s each on 16 vCPUs (AMD EPYC).", "r²SCAN+rVV10 single point on a slab in our DFT code, with a search for lower electronic states, 2 runs (64 to 75 atoms): 72 to 78 s each on 16 vCPUs (AMD EPYC).", "optB88-vdW single point on a slab in our DFT code, with a search for lower electronic states, 2 runs (64 to 75 atoms): 21 to 47 s each on 16 vCPUs (AMD EPYC, Intel Xeon).", "RPBE single point on a slab in our DFT code, with a search for lower electronic states, 2 runs (64 to 75 atoms): 18 to 39 s each on 16 vCPUs (AMD EPYC, Intel Xeon).", "searches for saddles and their ends with a learned potential, and not DFT (75 atoms): 17 s on one shared H100.", "rev-vdW-DF2 force constants of an adsorbate by finite differences in our DFT code, 2 runs (75 atoms): 350 to 355 s each on 16 vCPUs (AMD EPYC, Intel Xeon)."]}